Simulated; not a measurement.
{"subject": "A step of wet etching: the Si–Si bond of SiH₂(OH)–SiH(SiH₃)₂, attacked in water by HF, with 3 further water molecules", "context": "The cluster is a free molecule that stands for one site of silicon, with no lattice to hold it. The etchant is met in dilute HF. Clusters and etchants are crossed systematically, so this needn't be a workable etch, and one step's rate isn't a film's etch rate.", "cluster_smiles": "O[SiH2:1][SiH:2]([SiH3])[SiH3]", "etchant_smiles": "[FH:3]", "numbered_atoms": "1 is the centre, 2 leaves it, and 3 or an atom like it attacks. Protons on N, O, S and halogens are free to move, so the names are of the starting forms.", "total_charge": 0, "method": {"search": "A learned potential (OrbMol-v2), with a correction for the solvent that we fitted to DFT, searched at random for the complexes, intermediates and saddles, with protons passing directly or by way of the other molecules. It kept only paths on which the named etchant breaks the named bond, though a water may bind the centre too, and which leave the cluster's other bonds whole. So an attack by another of the molecules, on another bond or on a capping group may be faster. Most of that search ran on a quicker network that we taught to copy the potential, which then refined the lowest. All structures are closed shells, so no path by way of radicals, or of the solid's own electrons and holes, was searched.", "structures_and_vibrations": "B3LYP-D4 in PySCF, in a C-PCM continuum of water with SMD's radii (but at least 2 Å for metals), then converged the lowest candidates, followed each saddle downhill to both its ends by relaxations in short steps, and gave the vibrations, by differences of its forces. Its basis is def2-SVP on H to F, and def2-TZVP on heavier atoms without the main groups' f functions, with diffuse functions on N, chalcogens and halogens. Every structure, vibration and energy here is from DFT or beyond. ", "energies": "Final energies are single points by PySCF, in the def2-TZVPD basis with density fitting, in SMD's continuum of water at 25 °C, with SMD18's radii for Br and I and at least 2 Å for each metal. Elements past Kr have def2's scalar-relativistic core potentials, and there is no other relativity, no spin–orbit coupling and no counterpoise correction. The second continuum is C-PCM, with 1.2 times the van der Waals radii (1.32 Å for H, and at least 2.4 Å for metals) and no surface tensions. The values in a vacuum are on the same structures. There most ions with two or more negative charges don't bind their last electrons, which only the basis holds in. CCSD(T) is a composite estimate of its basis limit in a vacuum, with ωB97M-V's solvation energy added: Hartree–Fock in quadruple zeta, MP2's correlation extrapolated from triple and quadruple zeta (both by PySCF), and Psi4's DLPNO-CCSD(T) less its local MP2 in triple zeta, with its normal cut-offs, but for a tight one on pairs and looser ones on triples. The bases are jun-cc-pV(n+d)Z for H, B to F and Al to Cl, cc-pwCVnZ for the d block, and aug-cc-pwCVnZ less its highest diffuse shell for the heavier p block, with core potentials from Cu on. The d block's outer cores and the heavier p block's d shells are correlated, and other cores are frozen. On 14 small reactions of ours, the local approximation was 0.014 eV (0.6% of their mean size) from canonical CCSD(T) on average, and at most 0.04 eV (3%), and bound every complex a little too weakly.", "charges_and_bond_orders": "Charges, Wiberg's bond orders (both in intrinsic atomic orbitals) and frontier levels are ωB97M-V's in SMD. Atoms are numbered by their lines in that point's own structure, and angles are in degrees.", "free_energies": "A free energy adds to each method's energy the zero-point and thermal terms of a rigid rotor and harmonic oscillator, with Grimme's free-rotor entropy for soft modes, at 1 mol/L. Each state is the lowest arrangement that was found for it, with no symmetry number or entropy of conformers, so values are for one bond. Changes of conformer and of hydrogen bonds, the moves of protons away from an intermediate's centre or within the reactants' and products' complexes, and a metal's uptake of water are all taken to be fast.", "barriers_and_rates": "The barrier is the largest rise in free energy along the path, from the separate reactants, their complex, or any intermediate that is reached before that rise's top. B3LYP-D4, with estimated thermal terms, judges which minima off the path are so reached. But where such a minimum seemed deep enough to raise the barrier, and its way in lay within about 30 kJ/mol of that top, ωB97M-V at 25 °C settles it for all methods. Every method's barrier is along the path that is lowest by ωB97M-V, which needn't be its own lowest. Rates are Eyring's, with no tunnelling or recrossing. The continuum is that of pure water at 25 °C at every temperature, which is a rough stand-in for a hot or concentrated bath, and its own entropy is counted in the energy. Bringing molecules together costs a gas's entropy here, so a barrier from the separate reactants probably grows too fast with temperature, by roughly 15 kJ/mol in 100 K, and these rates give no reliable activation energy."}, "known_errors": "These calculations missed their check against measurements, in every method. On 31 measured rates of molecules in water, ωB97M-V's barriers are 13 kJ/mol (17%) off on average, which is over a hundredfold in rate. It orders 49 of 53 clearly different pairs of molecules' rates rightly, but its differences are about as far off as the measured ones are large. Against 19 etch rates of Si, Ge and their compounds, each taken as one site's barrier, it's 27 kJ/mol (30%) off, and orders only 16 of 21 clear pairs rightly, so it doesn't predict selectivities. Its 22 activation energies are 30 kJ/mol (51%) too low on average. No molecule tested an oxidation, fluoride's attack on Si, or any bond of Si or Ge but Si–O, and nothing tested HfO₂, ZrO₂, a low-k film or any III–V compound but AlN. For Si–Si and Si–H bonds, ωB97M-V's barriers are 4 kJ/mol (5%) off on average against five etch rates of silicon, in baths with no oxidant. In our own tests, three new searches in place of the one, with an earlier and less thorough way of following them up, moved 102 barriers by 4 kJ/mol (6%) on average, 13 of them by over 10, and by at most 26. Converging and vibrating the structures again in a triple-zeta basis on every atom moved 21 smaller cases' barriers by 1.2 kJ/mol (1.4%) on average, and by at most 4. The forces leave out the grid's response. Adding it, on a finer grid, moved 34 structures' free energies by 0.3 kJ/mol on average (0.4% of a typical barrier), and by at most 3.", "separate_reactants": {"about": "The zero of every level is the cluster alone at 1 mol/L, and the etchant together with its waters at 1 mol/L, each in the continuum.", "cluster": {"centre": "Si2", "centre's_charge": 0.9, "centre's_neighbours": [{"atoms": "Si2–Si3", "group": "SiH(Si)(Si), which leaves", "length_ang": 2.35, "bond_order": 0.95, "charge": -0.05}, {"atoms": "Si2–O1", "group": "OH", "length_ang": 1.669, "bond_order": 0.75, "charge": -0.91, "hydrogen_bonds_accepted": 0, "angle_from_the_leaving_atom": 111}, {"atoms": "Si2–H7", "group": "H", "length_ang": 1.483, "bond_order": 0.93, "charge": -0.15, "angle_from_the_leaving_atom": 112}, {"atoms": "Si2–H8", "group": "H", "length_ang": 1.489, "bond_order": 0.9, "charge": -0.17, "angle_from_the_leaving_atom": 111}], "highest_filled_eV": -9.493, "lowest_empty_eV": 0.696}, "etchant_with_its_waters": {"molecules": "HF + 3 H₂O", "highest_filled_eV": -11.694}}, "mechanism": "associative: the centre takes a new group, and the bond breaks afterwards", "lowest_path_found": [{"point": "the reactants' complex", "molecules": "Si₄H₁₀O + HF + 3 H₂O", "free_energy_at_25_C_kJ_per_mol": {"ωB97M-V": 21.4, "PBE0-D3(BJ)": 15.7, "r²SCAN-D4": 17.4, "LC-ωPBE-D3(BJ)": 19.9, "CCSD(T)": 24.1, "ωB97M-V in C-PCM": 23.8}, "energy_without_thermal_terms_by_ωB97M-V_kJ_per_mol": -34.2, "centre": "Si2", "centre's_charge": 0.89, "centre's_neighbours": [{"atoms": "Si2–Si3", "group": "SiH(Si)(Si), which leaves", "length_ang": 2.353, "bond_order": 0.95, "charge": -0.05}, {"atoms": "Si2–O1", "group": "OH", "length_ang": 1.664, "bond_order": 0.75, "charge": -0.9, "hydrogen_bonds_accepted": 1, "angle_from_the_leaving_atom": 110}, {"atoms": "Si2–H11", "group": "H", "length_ang": 1.484, "bond_order": 0.93, "charge": -0.15, "angle_from_the_leaving_atom": 111}, {"atoms": "Si2–H12", "group": "H", "length_ang": 1.489, "bond_order": 0.91, "charge": -0.17, "angle_from_the_leaving_atom": 111}]}, {"point": "saddle 1", "what": "Between the two ends of its descents, Si2–F6 forms and H20 moves from F6 to O8.", "unstable_mode_per_cm": "140i", "that_mode_mostly_changes": ["Si2–F6", "F6–H20"], "free_energy_at_25_C_kJ_per_mol": {"ωB97M-V": 55.3, "PBE0-D3(BJ)": 57.5, "r²SCAN-D4": 52.3, "LC-ωPBE-D3(BJ)": 58.6, "CCSD(T)": 67.2, "ωB97M-V in C-PCM": 63.9}, "energy_without_thermal_terms_by_ωB97M-V_kJ_per_mol": -8.1, "centre": "Si2", "centre's_charge": 0.93, "centre's_neighbours": [{"atoms": "Si2–Si3", "group": "SiH(Si)(Si), which leaves", "length_ang": 2.344, "bond_order": 0.94, "charge": -0.02}, {"atoms": "Si2–O1", "group": "OH", "length_ang": 1.702, "bond_order": 0.69, "charge": -0.87, "hydrogen_bonds_accepted": 1, "angle_from_the_leaving_atom": 118}, {"atoms": "Si2–F6", "group": "F", "length_ang": 2.14, "bond_order": 0.19, "charge": -0.64, "hydrogen_bonds_accepted": 1, "angle_from_the_leaving_atom": 81}, {"atoms": "Si2–H11", "group": "H", "length_ang": 1.521, "bond_order": 0.84, "charge": -0.25, "angle_from_the_leaving_atom": 100}, {"atoms": "Si2–H12", "group": "H", "length_ang": 1.483, "bond_order": 0.9, "charge": -0.18, "angle_from_the_leaving_atom": 118}], "other_changing_bonds": [{"atoms": "F6–H20", "length_ang": 1.322, "bond_order": 0.26}, {"atoms": "O8–H20", "length_ang": 1.074, "bond_order": 0.57}]}, {"point": "intermediate 1", "what": "an adduct", "molecules": "Si₄H₁₀OF⁻ + H₃O⁺ + 2 H₂O", "free_energy_at_25_C_kJ_per_mol": {"ωB97M-V": 48.3, "PBE0-D3(BJ)": 48.2, "r²SCAN-D4": 42.5, "LC-ωPBE-D3(BJ)": 51.6, "CCSD(T)": 58.9, "ωB97M-V in C-PCM": 59.1}, "energy_without_thermal_terms_by_ωB97M-V_kJ_per_mol": -16.7, "centre": "Si2", "centre's_charge": 0.99, "centre's_neighbours": [{"atoms": "Si2–Si3", "group": "SiH(Si)(Si), which leaves", "length_ang": 2.363, "bond_order": 0.9, "charge": -0.05}, {"atoms": "Si2–O1", "group": "OH", "length_ang": 1.735, "bond_order": 0.62, "charge": -0.84, "hydrogen_bonds_accepted": 1, "angle_from_the_leaving_atom": 120}, {"atoms": "Si2–F6", "group": "F", "length_ang": 1.818, "bond_order": 0.35, "charge": -0.65, "hydrogen_bonds_accepted": 1, "angle_from_the_leaving_atom": 89}, {"atoms": "Si2–H11", "group": "H", "length_ang": 1.494, "bond_order": 0.88, "charge": -0.2, "angle_from_the_leaving_atom": 120}, {"atoms": "Si2–H12", "group": "H", "length_ang": 1.546, "bond_order": 0.79, "charge": -0.29, "angle_from_the_leaving_atom": 93}], "imaginary_modes_counted_as_real_per_cm": ["83i"]}, {"point": "saddle 2", "what": "Between the two ends of its descents, Si2–Si3 breaks.", "unstable_mode_per_cm": "54i", "that_mode_mostly_changes": ["Si2–Si3"], "free_energy_at_25_C_kJ_per_mol": {"ωB97M-V": 64.8, "PBE0-D3(BJ)": 70.9, "r²SCAN-D4": 67.9, "LC-ωPBE-D3(BJ)": 88.8, "CCSD(T)": 75.0, "ωB97M-V in C-PCM": 77.1}, "energy_without_thermal_terms_by_ωB97M-V_kJ_per_mol": 6.5, "centre": "Si2", "centre's_charge": 1.41, "centre's_neighbours": [{"atoms": "Si2–Si3", "group": "SiH(Si)(Si), which leaves", "length_ang": 3.42, "bond_order": 0.12, "charge": -0.43}, {"atoms": "Si2–O1", "group": "OH", "length_ang": 1.663, "bond_order": 0.7, "charge": -0.87, "hydrogen_bonds_accepted": 1, "angle_from_the_leaving_atom": 72}, {"atoms": "Si2–F6", "group": "F", "length_ang": 1.637, "bond_order": 0.6, "charge": -0.58, "hydrogen_bonds_accepted": 1, "angle_from_the_leaving_atom": 169}, {"atoms": "Si2–H11", "group": "H", "length_ang": 1.471, "bond_order": 0.87, "charge": -0.19, "angle_from_the_leaving_atom": 72}, {"atoms": "Si2–H12", "group": "H", "length_ang": 1.471, "bond_order": 0.89, "charge": -0.18, "angle_from_the_leaving_atom": 85}]}, {"point": "intermediate 2", "what": "an intermediate with the bond broken and a new group on the centre", "molecules": "SiH₃OF + Si₃H₇⁻ + H₃O⁺ + 2 H₂O", "free_energy_at_25_C_kJ_per_mol": {"ωB97M-V": 52.6, "PBE0-D3(BJ)": 54.8, "r²SCAN-D4": 46.8, "LC-ωPBE-D3(BJ)": 73.0, "CCSD(T)": 59.7, "ωB97M-V in C-PCM": 62.0}, "energy_without_thermal_terms_by_ωB97M-V_kJ_per_mol": -3.4, "centre": "Si2", "centre's_charge": 1.44, "centre's_neighbours": [{"atoms": "Si2–Si3", "group": "SiH(Si)(Si), which leaves", "length_ang": 4.221, "bond_order": 0, "charge": -0.43}, {"atoms": "Si2–O1", "group": "OH", "length_ang": 1.634, "bond_order": 0.8, "charge": -0.88, "hydrogen_bonds_accepted": 1, "angle_from_the_leaving_atom": 47}, {"atoms": "Si2–F6", "group": "F", "length_ang": 1.635, "bond_order": 0.59, "charge": -0.58, "hydrogen_bonds_accepted": 1, "angle_from_the_leaving_atom": 99}, {"atoms": "Si2–H11", "group": "H", "length_ang": 1.473, "bond_order": 0.89, "charge": -0.19, "angle_from_the_leaving_atom": 71}, {"atoms": "Si2–H12", "group": "H", "length_ang": 1.47, "bond_order": 0.9, "charge": -0.17, "angle_from_the_leaving_atom": 150}]}, {"point": "saddle 3", "what": "Between the two ends of its descents, H10 moves from O9 to O1, H20 moves from O7 to O9 and H22 moves from O1 to Si3.", "unstable_mode_per_cm": "745i", "that_mode_mostly_changes": ["O1–H22", "Si3–H22"], "free_energy_at_25_C_kJ_per_mol": {"ωB97M-V": 60.4, "PBE0-D3(BJ)": 57.5, "r²SCAN-D4": 44.0, "LC-ωPBE-D3(BJ)": 76.9, "CCSD(T)": 72.2, "ωB97M-V in C-PCM": 74.2}, "energy_without_thermal_terms_by_ωB97M-V_kJ_per_mol": 9.7, "centre": "Si2", "centre's_charge": 1.43, "centre's_neighbours": [{"atoms": "Si2–Si3", "group": "SiH(Si)(Si), which leaves", "length_ang": 4.169, "bond_order": 0, "charge": -0.27}, {"atoms": "Si2–O1", "group": "OH", "length_ang": 1.622, "bond_order": 0.83, "charge": -0.93, "hydrogen_bonds_accepted": 2, "angle_from_the_leaving_atom": 38}, {"atoms": "Si2–F6", "group": "F", "length_ang": 1.632, "bond_order": 0.6, "charge": -0.6, "hydrogen_bonds_accepted": 0, "angle_from_the_leaving_atom": 104}, {"atoms": "Si2–H11", "group": "H", "length_ang": 1.476, "bond_order": 0.89, "charge": -0.2, "angle_from_the_leaving_atom": 144}, {"atoms": "Si2–H12", "group": "H", "length_ang": 1.478, "bond_order": 0.87, "charge": -0.21, "angle_from_the_leaving_atom": 77}], "other_changing_bonds": [{"atoms": "O1–H22", "length_ang": 1.181, "bond_order": 0.45}, {"atoms": "Si3–H22", "length_ang": 1.895, "bond_order": 0.45}, {"atoms": "O7–H20", "length_ang": 1.057, "bond_order": 0.6}, {"atoms": "O9–H20", "length_ang": 1.456, "bond_order": 0.23}]}, {"point": "the products' complex", "molecules": "SiH₃OF + Si₃H₈ + 3 H₂O", "free_energy_at_25_C_kJ_per_mol": {"ωB97M-V": -90.9, "PBE0-D3(BJ)": -67.1, "r²SCAN-D4": -79.8, "LC-ωPBE-D3(BJ)": -75.9, "CCSD(T)": -85.3, "ωB97M-V in C-PCM": -89.8}, "energy_without_thermal_terms_by_ωB97M-V_kJ_per_mol": -141.9, "centre": "Si2", "centre's_charge": 1.44, "centre's_neighbours": [{"atoms": "Si2–Si3", "group": "SiH₂(Si)(Si), which leaves", "length_ang": 4.562, "bond_order": 0, "charge": 0.2}, {"atoms": "Si2–O1", "group": "OH", "length_ang": 1.625, "bond_order": 0.8, "charge": -0.9, "hydrogen_bonds_accepted": 1}, {"atoms": "Si2–F6", "group": "F", "length_ang": 1.629, "bond_order": 0.61, "charge": -0.6, "hydrogen_bonds_accepted": 0}, {"atoms": "Si2–H11", "group": "H", "length_ang": 1.476, "bond_order": 0.88, "charge": -0.2}, {"atoms": "Si2–H12", "group": "H", "length_ang": 1.471, "bond_order": 0.89, "charge": -0.19}]}], "barrier": {"at_25_C_kJ_per_mol": {"ωB97M-V": 64.8, "PBE0-D3(BJ)": 70.9, "r²SCAN-D4": 67.9, "LC-ωPBE-D3(BJ)": 88.8, "CCSD(T)": 75.0, "ωB97M-V in C-PCM": 77.1}, "range_over_the_methods_kJ_per_mol": 24.0, "that_range_as_percent_of_ωB97M-V's_barrier": 37, "by_ωB97M-V_it_runs": "from the separate reactants to saddle 2", "its_parts_by_ωB97M-V_kJ_per_mol": {"energy_in_a_vacuum": 44.1, "the_continuum": -37.7, "zero_point_energy": 8.2, "thermal_enthalpy": -0.2, "minus_T_times_entropy": 50.4}, "the_same_rise_by_the_structures'_B3LYP-D4_kJ_per_mol": 87.4}, "rates": [{"celsius": 25, "barrier_by_ωB97M-V_kJ_per_mol": 64.8, "log10_of_the_rate_per_second_with_1_mol_per_L_of_etchant": {"ωB97M-V": 1.4, "PBE0-D3(BJ)": 0.4, "r²SCAN-D4": 0.9, "LC-ωPBE-D3(BJ)": -2.8, "CCSD(T)": -0.4, "ωB97M-V in C-PCM": -0.7}, "log10_of_the_dilute_rate_constant_from_the_separate_reactants_by_ωB97M-V_L_per_mol_s": 1.4}, {"celsius": 80, "barrier_by_ωB97M-V_kJ_per_mol": 74.7, "log10_of_the_rate_per_second_with_1_mol_per_L_of_etchant": {"ωB97M-V": 1.8, "PBE0-D3(BJ)": 0.9, "r²SCAN-D4": 1.4, "LC-ωPBE-D3(BJ)": -1.7, "CCSD(T)": 0.3, "ωB97M-V in C-PCM": 0.0}}], "other_minima": [{"point": "intermediate 3", "what": "an adduct", "molecules": "Si₄H₁₁OF + 3 H₂O", "free_energy_at_25_C_kJ_per_mol": {"ωB97M-V": 6.8, "PBE0-D3(BJ)": 13.5, "r²SCAN-D4": 13.5, "LC-ωPBE-D3(BJ)": 11.5, "CCSD(T)": 12.6, "ωB97M-V in C-PCM": 10.0}, "energy_without_thermal_terms_by_ωB97M-V_kJ_per_mol": -52.3, "centre": "Si2", "centre's_charge": 0.93, "centre's_neighbours": [{"atoms": "Si2–Si3", "group": "SiH(Si)(Si), which leaves", "length_ang": 2.353, "bond_order": 0.95, "charge": -0.04}, {"atoms": "Si2–O1", "group": "OH₂", "length_ang": 2.151, "bond_order": 0.28, "charge": -0.74, "hydrogen_bonds_accepted": 0, "angle_from_the_leaving_atom": 90}, {"atoms": "Si2–F6", "group": "F", "length_ang": 1.71, "bond_order": 0.48, "charge": -0.66, "hydrogen_bonds_accepted": 0, "angle_from_the_leaving_atom": 95}, {"atoms": "Si2–H11", "group": "H", "length_ang": 1.479, "bond_order": 0.91, "charge": -0.17, "angle_from_the_leaving_atom": 119}, {"atoms": "Si2–H12", "group": "H", "length_ang": 1.479, "bond_order": 0.91, "charge": -0.17, "angle_from_the_leaving_atom": 119}], "imaginary_modes_counted_as_real_per_cm": ["17i"]}], "net_reaction": {"about": "That bond's reaction with the neutral reagent, between separate molecules in the continuum with no explicit water, each at 1 mol/L but for water, which is pure. Against eight measured equilibria, ωB97M-V's net reactions are 28 kJ/mol (109%) too favourable for the four in which HF replaces a borate's OH, and 6 (47%) off on average for the rest. Against the NBS tables (Wagman et al., J. Phys. Chem. Ref. Data 11, Suppl. 2, 1982), ωB97M-V in SMD hydrates a lone HF 14 kJ/mol (43%) too weakly, and a water 4 kJ/mol (16%) too strongly, which by itself makes the side with HF too high.", "smiles": "F + O[SiH2][SiH]([SiH3])[SiH3] >> O[SiH2]F + [SiH3][SiH2][SiH3]", "free_energy_at_25_C_kJ_per_mol": {"ωB97M-V": -143.5, "PBE0-D3(BJ)": -119.9, "r²SCAN-D4": -137.2, "LC-ωPBE-D3(BJ)": -127.0, "CCSD(T)": -138.9, "ωB97M-V in C-PCM": -145.3}, "energy_without_thermal_terms_by_ωB97M-V_kJ_per_mol": -134.8}, "other_saddles_or_held_points": {"about": "These are the structures' own B3LYP-D4 energies, with no thermal terms, above the reactants' complex. None is on the paths above.", "list": [{"between": ["the reactants' complex", "intermediate 3"], "is_a_saddle": true, "energy_kJ_per_mol": 53.8, "changing_bonds_ang": ["O–H 1.57", "Si–F 1.91", "F–H 1.49", "O–H 1.02", "O–H 1.16", "O–H 1.26"]}, {"between": ["intermediate 3", "intermediate 2"], "is_a_saddle": true, "energy_kJ_per_mol": 75.3, "changing_bonds_ang": ["Si–Si 3.07", "O–H 1.09", "O–H 1.38"]}, {"between": ["the products' complex", "intermediate 3"], "is_a_saddle": true, "energy_kJ_per_mol": 77.2, "changing_bonds_ang": ["O–H 1.44", "Si–Si 2.98", "Si–H 2.59", "O–H 1.04", "O–H 1.05", "O–H 1.50"]}]}, "starts_in_the_search": 8336, "series": ["SiH₂(OH) bound to a larger piece of Si or SiGe, in which what changes is the group that leaves", "SiH₂(OH)–SiH(SiH₃)₂ with each etchant"], "structures_ang": {"the separate cluster": ["O -2.489 -0.403 0.889", "Si -1.088 -1.199 1.327", "Si 0.776 -0.273 0.235", "Si 0.609 -0.660 -2.073", "Si 0.843 2.036 0.646", "H -2.704 -0.329 -0.053", "H -1.002 -1.022 2.797", "H -1.198 -2.654 1.030", "H 2.016 -0.917 0.757", "H 1.746 -0.039 -2.804", "H 0.600 -2.118 -2.365", "H -0.656 -0.070 -2.585", "H -0.385 2.672 0.101", "H 0.909 2.314 2.106", "H 2.024 2.662 -0.007"], "the reactants' complex": ["O 1.917 -0.160 0.264", "Si 1.754 -1.702 -0.338", "Si -0.516 -2.200 -0.709", "Si -1.592 -0.242 -1.428", "Si -1.536 -2.981 1.254", "F -0.639 3.030 1.597", "O 0.437 0.632 2.320", "O -0.132 3.521 -0.696", "O 1.844 1.940 -1.479", "H 1.356 0.117 1.047", "H 2.508 -1.713 -1.616", "H 2.378 -2.692 0.583", "H -0.627 -3.251 -1.761", "H -1.628 0.740 -0.315", "H -2.990 -0.527 -1.847", "H -0.874 0.372 -2.576", "H -1.409 -1.954 2.325", "H -0.886 -4.231 1.729", "H -2.983 -3.252 1.042", "H 0.007 1.482 2.078", "H -0.295 0.018 2.490", "H 2.703 2.388 -1.447", "H 0.614 2.925 -1.010", "H -0.891 3.319 -1.266", "H -0.434 3.234 0.603", "H 1.917 1.187 -0.841"], "saddle 1": ["O -0.276 -1.606 2.186", "Si -1.243 -0.205 2.183", "Si -0.408 1.701 1.106", "Si -1.651 2.311 -0.783", "Si 1.810 1.301 0.450", "F -1.577 -0.798 0.154", "O 0.794 -0.346 -3.234", "O -0.179 -1.954 -1.409", "O 1.466 -2.709 0.422", "H 0.089 -1.788 3.065", "H -1.006 0.180 3.636", "H -2.711 -0.416 2.211", "H -0.362 2.862 2.047", "H -1.256 1.500 -1.965", "H -3.110 2.121 -0.561", "H -1.437 3.743 -1.138", "H 1.875 0.224 -0.569", "H 2.642 0.882 1.612", "H 2.432 2.521 -0.135", "H -0.817 -1.409 -0.738", "H 0.487 0.561 -3.068", "H 0.454 -0.565 -4.116", "H 0.201 -1.323 -2.101", "H 0.577 -2.282 -0.811", "H 0.898 -2.280 1.114", "H 2.307 -2.226 0.441"], "intermediate 1": ["O -1.415 1.333 -1.384", "Si 0.178 1.082 -2.024", "Si 1.967 0.540 -0.578", "Si 2.918 -1.574 -0.927", "Si 1.178 0.561 1.634", "F -0.279 -0.678 -2.049", "O -2.637 0.905 2.585", "O -1.223 -2.237 -0.137", "O -2.683 -0.161 0.214", "H -1.588 2.267 -1.195", "H 0.366 0.991 -3.504", "H 0.462 2.599 -1.946", "H 3.053 1.567 -0.645", "H 3.323 -1.764 -2.348", "H 4.128 -1.805 -0.088", "H 1.937 -2.642 -0.594", "H 0.316 -0.624 1.890", "H 2.286 0.533 2.630", "H 0.360 1.775 1.914", "H -0.746 -1.766 -0.863", "H -1.904 1.538 2.663", "H -2.469 0.248 3.280", "H -0.564 -2.359 0.565", "H -2.176 0.472 -0.439", "H -2.636 0.238 1.148", "H -2.151 -1.039 0.198"], "saddle 2": ["O 0.745 1.682 -0.356", "Si -0.713 1.525 -1.139", "Si -1.212 0.797 2.165", "Si -0.518 -1.440 2.388", "Si -3.487 0.344 1.761", "F -0.244 1.681 -2.699", "O 2.150 0.283 -3.667", "O 2.139 -2.215 -0.365", "O 2.717 0.145 -1.172", "H 2.013 0.758 -0.789", "H -1.299 0.178 -1.048", "H -1.646 2.635 -0.891", "H -1.326 1.150 3.637", "H 0.847 -1.563 2.992", "H -0.378 -2.073 1.032", "H -1.360 -2.416 3.153", "H -4.322 1.588 1.744", "H -3.692 -0.273 0.413", "H -4.197 -0.573 2.711", "H 2.566 0.169 -2.190", "H 1.327 0.806 -3.642", "H 0.570 1.581 0.615", "H 2.770 -2.554 0.291", "H 2.772 0.810 -4.195", "H 2.500 -0.805 -0.838", "H 1.277 -2.218 0.090"], "intermediate 2": ["O 1.399 0.162 -1.197", "Si 2.180 -1.233 -1.535", "Si -0.235 -0.018 1.707", "Si -1.612 1.363 3.016", "Si 1.847 0.747 2.493", "F 1.139 -2.267 -2.257", "O -1.962 0.006 -1.094", "O -1.724 -2.369 -2.029", "O -0.566 1.397 -2.725", "H 0.798 0.162 -0.395", "H 2.636 -1.926 -0.319", "H 3.226 -0.945 -2.528", "H -0.336 -1.321 2.470", "H -1.349 1.380 4.490", "H -1.501 2.788 2.578", "H -3.062 1.018 2.882", "H 2.046 0.761 3.976", "H 2.100 2.150 2.044", "H 2.988 -0.054 1.951", "H -1.904 -0.948 -1.480", "H -1.379 0.007 -0.249", "H -1.476 0.622 -1.765", "H -2.163 -2.491 -2.886", "H -0.772 -2.473 -2.209", "H 0.293 1.121 -2.335", "H -0.614 2.358 -2.603"], "saddle 3": ["O 0.509 1.489 -1.021", "Si 0.315 2.972 -1.649", "Si -1.129 0.494 1.377", "Si 0.075 -1.101 2.617", "Si -2.956 -0.810 0.675", "F -0.855 2.938 -2.786", "O 1.844 -1.991 -0.846", "O 0.029 -0.934 -2.212", "O 2.762 0.234 -0.159", "H 1.999 0.800 -0.449", "H 1.534 3.416 -2.352", "H -0.156 3.942 -0.637", "H -1.735 1.346 2.467", "H -0.632 -1.725 3.777", "H 1.352 -0.556 3.172", "H 0.482 -2.247 1.744", "H -4.044 0.014 0.065", "H -2.518 -1.753 -0.402", "H -3.628 -1.663 1.704", "H 2.291 -1.103 -0.487", "H 1.466 -2.455 -0.076", "H -0.141 1.194 -0.080", "H -0.860 -1.211 -1.936", "H 1.038 -1.640 -1.430", "H 2.827 0.356 0.802", "H 0.132 -0.006 -1.879"], "the products' complex": ["O 0.260 0.640 -1.041", "Si 1.511 0.961 -2.027", "Si 0.230 -1.461 1.621", "Si 1.112 -2.540 -0.273", "Si 1.786 0.060 2.499", "F 1.276 2.408 -2.739", "O -1.102 2.386 0.648", "O -2.000 -0.393 -1.817", "O -3.414 1.038 0.013", "H -2.611 0.061 -1.180", "H 1.615 -0.012 -3.132", "H 2.734 1.103 -1.221", "H -0.061 -2.487 2.663", "H 2.232 -1.757 -0.858", "H 1.648 -3.876 0.103", "H 0.078 -2.731 -1.324", "H 3.040 -0.659 2.852", "H 2.115 1.116 1.509", "H 1.264 0.715 3.729", "H -2.644 1.590 0.299", "H -0.501 1.794 0.142", "H -0.591 0.212 -1.383", "H -2.037 -1.335 -1.587", "H -0.846 2.281 1.576", "H -4.046 1.663 -0.373", "H -1.048 -0.778 1.301"], "intermediate 3": ["O 0.537 2.034 0.461", "Si -0.025 0.751 2.093", "Si -0.442 -0.987 0.563", "Si 1.429 -2.400 0.475", "Si -2.265 -2.258 1.318", "F -0.430 -0.162 3.481", "O 0.616 1.093 -3.155", "O 2.514 1.206 -1.178", "O -1.344 2.282 -1.531", "H -0.175 2.182 -0.208", "H -1.043 1.808 2.281", "H 1.370 1.037 2.494", "H -0.725 -0.502 -0.815", "H 1.186 -3.587 -0.388", "H 2.620 -1.684 -0.060", "H 1.763 -2.882 1.842", "H -1.909 -2.982 2.567", "H -2.677 -3.267 0.304", "H -3.442 -1.394 1.606", "H 1.322 1.727 -0.070", "H -0.135 1.475 -2.648", "H 0.333 0.194 -3.380", "H 1.901 1.077 -1.945", "H 2.828 0.318 -0.949", "H -1.661 3.163 -1.787", "H -2.146 1.757 -1.373"]}, "run_times": ["search by a learned potential (OrbMol-v2) plus a model of solvation (26 atoms): 656 s on 32 vCPUs (AMD EPYC).", "convergence of saddles, with the descents to their ends, by B3LYP-D4 in C-PCM water, in PySCF, 7 runs (26 atoms): 474 to 1,087 s each on 8 vCPUs (AMD EPYC, Intel Xeon).", "relaxation of the lowest candidates by B3LYP-D4 in C-PCM water, in PySCF, 6 runs (26 atoms): 155 to 428 s each on 8 vCPUs (AMD EPYC, Intel Xeon).", "vibrations by B3LYP-D4 in C-PCM water, in PySCF, 9 runs (15 to 26 atoms): 158 to 1,290 s each on 16 vCPUs (AMD EPYC, Intel Xeon).", "def2-TZVPD single points in PySCF, in four functionals in SMD water, and in ωB97M-V also in C-PCM and a vacuum, 18 runs (2 to 26 atoms): 11 to 940 s each on 4 vCPUs (AMD EPYC, Intel Xeon).", "search by a learned potential (OrbMol-v2) plus a model of solvation, 3 runs (11 to 15 atoms): 46 to 238 s each on 16 vCPUs (AMD EPYC).", "relaxation of the lowest candidates by B3LYP-D4 in C-PCM water, in PySCF, 5 runs (2 to 15 atoms): 12 to 201 s each on 4 vCPUs (AMD EPYC, Intel Xeon).", "vibrations by B3LYP-D4 in C-PCM water, in PySCF, 4 runs (2 to 11 atoms): 7 to 121 s each on 4 vCPUs (AMD EPYC).", "search by a learned potential (OrbMol-v2) plus a model of solvation, 2 runs (2 to 6 atoms): 11 to 99 s each on 4 vCPUs (AMD EPYC)."]}